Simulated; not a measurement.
{"formula": "LiVSeS", "space_group": "P-3m1", "property": "relaxed structure and formation energy", "method": {"name": "r²SCAN", "program": "dft", "known_error": "On compounds other than oxides and halides in our tests, it missed measured formation enthalpies by 0.06 eV per atom and volumes by 1.6% on average. Its competing phases and elements may have used any of our builds. Put on one zero, their energies agreed within 0.13 meV per atom in nine of ten, but about one magnetic run in fifty ended in another state."}, "notes": ["A learned potential took the relaxation's first steps, and DFT finished it. No distortion of lower symmetry was looked for, except any that an order of spins or orbitals brings, so the crystal may be unstable against one.", "The hull is built from a list of measured and predicted phases of these elements, in the same method. Most of those were relaxed by a learned potential and then loosely by DFT, which in a few left the potential's cell as it was.", "In our tests the cohesive energies of 22 transition metals missed by 0.4 eV per atom on average, and a compound carries its elements' errors in proportion.", "A label such as Li1 counts that element's sites, in the structure's order.", "The formation energy is relative to bcc Li, bcc V, trigonal Se and orthorhombic S₈.", "Our list of phases has no other structure of this formula, so none was compared.", "Its gap is called direct or indirect in the zone of the magnetic cell, which is 4 times as large as the crystal's primitive cell and folds its bands.", "r²SCAN can choose the wrong magnetic order, or give one to a crystal that really has none."], "caution": "Some of these results are doubtful; see the notes after them.", "values": {"formation_energy_eV_per_atom": -1.213, "energy_above_hull_meV_per_atom": 57, "cohesive_energy_eV_per_atom": 4.15, "band_gap_eV": 0.41, "gap_is_direct": false, "least_direct_gap_eV": 0.46, "density_g_per_cm3": 4.28, "volume_Å3_per_atom": 16.37, "magnetic_order": "antiferromagnetic", "kind_of_order_is_decided_in_this_method": true, "net_moment_μB_per_formula_unit": 0.0, "dimensions_of_bonding": 3, "is_polar": false, "nearest_neighbours_Å": {"V–S": 2.43, "V–Se": 2.54, "Li–S": 2.58, "Li–Se": 2.67}, "neighbours": {"Li1": "6 S at 2.58 Å [LiS₆ octahedron, angles 83 to 97°]", "Li2": "6 Se at 2.67 Å [LiSe₆ octahedron, angles 79 to 101°]", "V": "3 S at 2.43 Å and 3 Se at 2.54 Å [VS₃Se₃ trigonal prism]", "Se": "3 V at 2.54 Å and 3 Li at 2.67 Å", "S": "3 V at 2.43 Å and 3 Li at 2.58 Å"}, "shortest_distances_of_other_pairs_Å": {"Li–V": 3.1, "Li–Li": 3.41, "V–V": 3.41}, "lowest_mixture_of_other_formulas": [{"formula": "V3S4", "space_group": "C2/m", "share_of_atoms": 0.292, "formation_energy_eV_per_atom": -1.304, "structure_is_from": "the Materials Project"}, {"formula": "LiV2Se4", "space_group": "C2/m", "share_of_atoms": 0.292, "formation_energy_eV_per_atom": -1.046, "structure_is_by_analogy": true}, {"formula": "Li2Se", "space_group": "Fm-3m", "share_of_atoms": 0.25, "formation_energy_eV_per_atom": -1.429, "structure_is_from": "the Materials Project"}, {"formula": "LiVS2", "space_group": "P-3m1", "share_of_atoms": 0.167, "formation_energy_eV_per_atom": -1.368, "structure_is_from": "the Materials Project"}], "energy_above_that_mixture_meV_per_atom": 57}, "structure": {"cell": {"a": 3.41, "c": 13.004}, "sites": [["Li", "1a", 0, 0, 0], ["Li", "1b", 0, 0, 0.5], ["V", "2c", 0, 0, 0.2383], ["Se", "2d", "1/3", "2/3", 0.3613], ["S", "2d", "1/3", "2/3", 0.1283]], "relaxed_in": "r²SCAN", "before_relaxation": {"source": "a calculated one from the Open Quantum Materials Database", "space_group": "P-3m1", "cell": {"a": 3.322, "c": 13.038}, "sites": [["Li", "1a", 0, 0, 0], ["Li", "1b", 0, 0, 0.5], ["V", "2c", 0, 0, 0.2361], ["Se", "2d", "1/3", "2/3", 0.3584], ["S", "2d", "1/3", "2/3", 0.1269]]}}, "notes_on_the_results": {"notes": ["Through its 6 S, Li1 shares faces with 2 V, edges with 6 Li, and corners with 12 V. Through its 6 Se, Li2 shares faces with 2 V, edges with 6 Li, and corners with 12 V. Through its 3 Se and 3 S, V shares faces with 2 Li, edges with 6 V, and corners with 12 Li.", "A non-collinear magnetic order, of which none was calculated, is likely to be lower.", "In its magnetic order, a distortion shifts atoms by up to 0.01 Å, which is averaged out in the structure that is given.", "Without a U, the gap in r²SCAN of a compound with moments on an open d shell can be several times too narrow."]}, "run_times": {"relaxation_and_ground_state": ["The learned potential PET-OMat, first guess at the structure, which DFT may not use (8 atoms): 8 s on 4 vCPUs (AMD EPYC).", "r²SCAN single point, 18 runs: from 5 s (8 atoms, 144 k-points, light settings) to 15 s (8 atoms, 576 k-points) on 4 vCPUs (Intel Xeon), summing to 3.1 min.", "r²SCAN single point, 12 runs: from 5 s (16 atoms, 72 k-points, spin-polarised, light settings) to 90 s (32 atoms, 144 k-points, spin-polarised) on 16 vCPUs (Intel Xeon), summing to 4.1 min.", "r²SCAN relaxation, 2 runs (8 atoms, 225 k-points, 7 steps): 14 to 18 s each on 4 vCPUs (Intel Xeon).", "r²SCAN relaxation, 4 runs (spin-polarised): from 11 s (16 atoms, 80 k-points, 6 steps) to 59 s (32 atoms, 42 k-points, 7 steps) on 16 vCPUs (Intel Xeon), summing to 1.9 min.", "r²SCAN single point with band energies, 2 runs (32 atoms, 144 k-points, spin-polarised): 1.7 min (bands at 36 k-points) and 2.7 min (bands at 78 k-points) on 16 vCPUs (Intel Xeon).", "Together these used 3.0 vCPU-hours."]}}